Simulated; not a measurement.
{"formula": "LaYCr2C3", "space_group": "Cm", "property": "magnetic ground state among collinear orders", "method": {"name": "r²SCAN", "program": "dft", "known_error": "On metals of V to Ni other than oxides and halides in our tests, it told rightly whether a magnet has a net moment or is an antiferromagnet in 82 of 96, made strong magnets' net moments 14% too large on average, and gave moments to 13 of 22 that have no magnetic order. Its competing phases and elements may have used any of our builds. Put on one zero, their energies agreed within 0.13 meV per atom in nine of ten, but about one magnetic run in fifty ended in another state."}, "notes": ["The moments are spins alone, and a site's is that within a sphere whose radius is about 0.4 of its atom's shortest bond.", "A label such as Cr1 counts that element's sites, in the structure's order.", "r²SCAN puts the magnetic metals Cr, Fe and Co too low in energy beside many of their compounds, so one that has been made can seem unstable, most of all where that element is among its competing phases.", "Plain r²SCAN's moments in the antiferromagnetic metals that we tested were about right where the measured ones are large, but 1 to 2 μB too high where those are about 2 μB or less. Plain r²SCAN also gives moments, small or large, to many metals that have no magnetic order."], "caution": "Some of these results are doubtful; see the notes after them.", "structure": {"cell": {"a": 10.449, "b": 3.482, "c": 5.735, "beta": 104.68}, "sites": [["La", "2a", 0, 0, 0], ["Y", "2a", 0.2042, 0, 0.6394], ["Cr", "2a", 0.443, 0, 0.4301], ["Cr", "2a", 0.7591, 0, 0.2276], ["C", "2a", 0.3035, 0, 0.1081], ["C", "2a", 0.6038, 0, 0.338], ["C", "2a", 0.8899, 0, 0.5397]], "relaxed_in": "r²SCAN", "starting_structure": "a calculated one from the Open Quantum Materials Database"}, "values": {"magnetic_order": "antiferromagnetic", "kind_of_order_is_decided_in_this_method": true, "net_moment_μB_per_formula_unit": 0.0, "site_moments_μB": {"Cr1": [0.99, -0.99], "Cr2": [0.77, -0.77], "C1": [0.04, -0.04], "C2": [0.12, -0.12], "C3": [0.05, -0.05]}, "list_of_orders": [{"order": "spins opposed in all of the Cr1–Cr2 pairs at 2.63 Å and all at 4.93 Å", "energy_meV_per_magnetic_atom": -11.6}, {"order": "the ground state's order (spins opposed in all of the Cr1–Cr2 pairs at 2.63 Å and none at 4.93 Å)", "energy_meV_per_magnetic_atom": -10.8}, {"order": "parallel spins", "energy_meV_per_magnetic_atom": 0}, {"order": "spins opposed in none of the Cr1–Cr2 pairs at 2.63 Å and all at 4.93 Å", "energy_meV_per_magnetic_atom": 8.8}]}, "ground_state": {"method": "r²SCAN", "program": "dft", "energy_above_hull_meV_per_atom": 43}, "notes_on_the_results": {"notes": ["By their coarse meshes of k-points, the list's energies can be several meV off.", "Spins are opposed in all of the Cr1–Cr2 pairs at 2.63 Å and in none of the Cr1–Cr1 pairs at 3.48 Å. The spins form alternating (101) layers, 2.2 Å apart.", "This is the lowest state found from 16 collinear starts. The list's distances and energies, per Cr, are from rougher runs with fewer k-points, on the structure relaxed from parallel spins. With the two compared states relaxed and with the full k-points, this state lies 13.8 meV per Cr below parallel spins. The order that is lowest in the list ends 0.1 meV per Cr above this one. The list leaves out further states, from +9.8 up."]}}